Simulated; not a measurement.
{"formula": "Tb3ONSe2", "space_group": "C2/m", "property": "band gap under pressure", "method": {"name": "r²SCAN, from cells of slightly less and more volume with the shape and atoms relaxed, at 0 K", "program": "our DFT code", "known_error": "In our tests of r²SCAN on nine mostly stiff crystals without moments, the gap's dE/d ln V was on average 1.0 eV from the measured one and its dE/dP 7 meV per GPa, though a soft crystal's error per GPa can be many times that; none of those tests used our PAW files with 4f in the core."}, "notes": ["With 4f held in the core, the band edges are those of the other electrons, and the real crystal may have a 4f level between them.", "The remaining notes are on the crystal's structure and ground state.", "Tb is calculated as trivalent, with its 4f electrons held in the core, so their moment and levels are left out. Its PAW file is pslibrary's, regenerated with an added f projector that was set by agreement with VASP.", "Tb's filled 4f level can really lie above the anions' bands, and narrow the gap greatly.", "The gap in r²SCAN is usually too narrow, unless a real 4f level lies inside it."], "values": {"gap_slope_with_pressure_meV_per_GPa": -32.7, "gap_slope_with_log_volume_eV": 2.49, "least_direct_gap_slope_with_log_volume_eV": 2.26, "hydrostatic_bulk_modulus_GPa": 76.0}, "structure": {"cell": {"a": 15.548, "b": 3.914, "c": 9.753, "beta": 98.17}, "sites": [["Tb", "4i", 0.0476, 0, 0.2586], ["Tb", "4i", 0.1943, 0, 0.675], ["Tb", "4i", 0.3926, 0, 0.0555], ["O", "4i", 0.4627, 0, 0.8623], ["N", "4i", 0.0952, 0, 0.811], ["Se", "4i", 0.2141, 0, 0.1497], ["Se", "4i", 0.3702, 0, 0.5289]], "relaxed_in": "r²SCAN", "starting_structure": "a calculated one from the Materials Project"}, "ground_state": {"method": "r²SCAN", "program": "our DFT code", "energy_above_hull_meV_per_atom": 2, "band_gap_eV": 2.44, "magnetic_order_without_4f_moments": "none"}, "notes_on_the_results": {"notes": ["With 2% less and more volume (steps of 0.02 in ln V), and the shape and atoms relaxed, the pressure changes by +1.56 and −1.48 GPa, which is a bulk modulus of 76.0 GPa. Each 1% of volume changes a by 0.37%, b by 0.22% and c by 0.48%, and the angles too.", "The r²SCAN gap changes by −48 meV when squeezed and by +51 meV when stretched, so dE/d ln V is 2.49 eV and dE/dP is −32.7 meV per GPa.", "The least direct gap changes by −47 meV when squeezed and by +43 meV when stretched, so its dE/d ln V is 2.26 eV and its dE/dP is −29.8 meV per GPa."]}, "run_times": {"this_property": ["Our DFT code, r²SCAN relaxation in a fixed cell, 9 runs (14 atoms, 144 k-points): from 20 s (3 steps) to 35 s (5 steps) on 16 vCPUs (AMD EPYC), summing to 3.8 min.", "Our DFT code, r²SCAN single point with band energies, 3 runs (14 atoms, 36 k-points, bands at 60 k-points): 9 to 10 s each on 16 vCPUs (AMD EPYC), summing to 29 s.", "Together these used 69 vCPU-minutes."]}}